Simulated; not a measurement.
{"formula": "LaYNiPd", "space_group": "Amm2", "property": "relaxed structure and formation energy", "method": {"name": "r²SCAN", "program": "dft", "known_error": "On alloys and other crystals with few anions or none in our tests, it missed measured formation enthalpies by 0.05 eV per atom and volumes by 1.5% on average. Its competing phases and elements may have used any of our builds. Put on one zero, their energies agreed within 0.13 meV per atom in nine of ten, but about one magnetic run in fifty ended in another state."}, "notes": ["A learned potential took the relaxation's first steps, and DFT finished it. No distortion of lower symmetry was looked for, except any that an order of spins or orbitals brings, so the crystal may be unstable against one.", "The hull is built from a list of measured and predicted phases of these elements, in the same method. Most of those were relaxed by a learned potential and then loosely by DFT, which in a few left the potential's cell as it was.", "In our tests the cohesive energies of 22 transition metals missed by 0.4 eV per atom on average, and a compound carries its elements' errors in proportion.", "The states at the Fermi level are averaged over about 0.1 eV.", "Our list of phases has no other structure of this formula, so none was compared."], "values": {"formation_energy_eV_per_atom": -0.568, "energy_above_hull_meV_per_atom": 41, "cohesive_energy_eV_per_atom": 4.77, "band_gap_eV": 0.0, "states_at_fermi_level_per_eV_per_atom": 0.66, "unenhanced_sommerfeld_coefficient_mJ_per_K2_per_mol_of_atoms": 1.55, "density_g_per_cm3": 7.19, "volume_Å3_per_atom": 22.69, "magnetic_order": "none", "dimensions_of_bonding": 3, "is_polar": true, "nearest_neighbours_Å": {"Ni–Pd": 2.82, "La–Ni": 2.84, "Y–Pd": 2.91}, "neighbours": {"La": "3 Ni (1 at 2.84 and 2 at 3.02 Å), 4 Pd at 3.06 Å, 6 Y (2 at 3.67 and 4 at 3.77 Å) and 2 La at 3.84 Å", "Y": "3 Pd (2 at 2.91 and 1 at 3.00 Å), 4 Ni at 3.03 Å and 6 La (2 at 3.67 and 4 at 3.77 Å)", "Ni": "2 Pd at 2.82 Å, 3 La (1 at 2.84 and 2 at 3.02 Å) and 4 Y at 3.03 Å", "Pd": "2 Ni at 2.82 Å, 3 Y (2 at 2.91 and 1 at 3.00 Å) and 4 La at 3.06 Å"}, "shortest_distances_of_other_pairs_Å": {"Y–Y": 3.84, "Ni–Ni": 3.84, "Pd–Pd": 3.84}, "lowest_mixture_of_other_formulas": [{"formula": "LaPd", "space_group": "Cmcm", "share_of_atoms": 0.5, "formation_energy_eV_per_atom": -0.844, "structure_is_from": "the Materials Project"}, {"formula": "YNi", "space_group": "Pnma", "share_of_atoms": 0.5, "formation_energy_eV_per_atom": -0.374, "structure_is_from": "the Materials Project"}], "energy_above_that_mixture_meV_per_atom": 41}, "structure": {"cell": {"a": 4.566, "b": 3.838, "c": 10.358}, "sites": [["La", "2a", 0, 0, 0], ["Y", "2b", 0.5, 0, 0.277], ["Ni", "2a", 0, 0, 0.7257], ["Pd", "2b", 0.5, 0, 0.5662]], "relaxed_in": "r²SCAN", "before_relaxation": {"source": "a calculated one from the Alexandria database", "space_group": "Amm2", "cell": {"a": 4.548, "b": 3.864, "c": 10.486}, "sites": [["La", "2a", 0, 0, 0], ["Y", "2b", 0.5, 0, 0.2767], ["Ni", "2a", 0, 0, 0.7248], ["Pd", "2b", 0.5, 0, 0.5642]]}}, "notes_on_the_results": {"notes": ["The formation energy is relative to double hcp La, hcp Y (ferromagnetic in r²SCAN, unlike the real metal; the moments lower that metal by about 40 meV per Y atom), ferromagnetic fcc Ni and fcc Pd (ferromagnetic in r²SCAN, unlike the real metal; the moments lower that metal by about 10 meV per Pd atom).", "No lower state came from starting with parallel spins."]}, "run_times": {"relaxation_and_ground_state": ["The learned potential PET-OMat, first guess at the structure, which DFT may not use (4 atoms): 8 s on 4 vCPUs (Intel Xeon).", "r²SCAN single point, 4 runs (4 atoms): from 10 s (420 k-points, light settings) to 16 s (420 k-points, spin-polarised, light settings) on 4 vCPUs, summing to 54 s.", "r²SCAN relaxation (4 atoms, 420 k-points, 6 steps): 35 s on 4 vCPUs (Intel Xeon).", "r²SCAN relaxation (4 atoms, 2,352 k-points, 5 steps): 24 s on 16 vCPUs (AMD EPYC).", "r²SCAN single point with band energies (4 atoms, 480 k-points, bands at 418 k-points): 22 s on 4 vCPUs (AMD EPYC).", "Together these used 14 vCPU-minutes."]}}